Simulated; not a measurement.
{"formula": "VCoRuSn", "space_group": "F-43m", "property": "relaxed structure and formation energy", "method": {"name": "r²SCAN", "program": "dft", "known_error": "On magnetic metals in our tests, it missed measured formation enthalpies by 0.08 eV per atom and volumes by 2% on average. Its competing phases and elements may have used any of our builds. Put on one zero, their energies agreed within 0.13 meV per atom in nine of ten, but about one magnetic run in fifty ended in another state."}, "notes": ["A learned potential took the relaxation's first steps, and DFT finished it. No distortion of lower symmetry was looked for, except any that an order of spins or orbitals brings, so the crystal may be unstable against one.", "The values with spin–orbit coupling rest on a further run, with no atom moved and the spins started along c. All the others leave it out.", "The hull is built from a list of measured and predicted phases of these elements, in the same method. Most of those were relaxed by a learned potential and then loosely by DFT, which in a few left the potential's cell as it was.", "In our tests the cohesive energies of 22 transition metals missed by 0.4 eV per atom on average, and a compound carries its elements' errors in proportion.", "Our list of phases has no other structure of this formula, so none was compared.", "r²SCAN puts the magnetic metals Cr, Fe and Co too low in energy beside many of their compounds, so one that has been made can seem unstable, most of all where that element is among its competing phases. In our tests, the formation energies of CoSb, Co₂P, Zr₂Co, HfCo₂, FeGe, FeSi and Cr₃Si lay about 0.1 to 0.2 eV per atom above measured ones, but those of Pt's alloys with Cr or Fe (CrPt₃, FePt, FePt₃ and Fe₃Pt) lay about as far below. r²SCAN puts grey tin, the reference for Sn, about 0.1 eV per atom too far below white tin, the metal (against the real difference in Mehl et al., arXiv:2010.07168). So a metal's formation energy can be about 0.1 eV too high for each Sn atom, as our fit to measured intermetallics also finds, with a wide scatter. That changes its energy above the hull only where elemental Sn is a competing phase.", "r²SCAN can give a metal moments that are too large, or that the real one lacks, and can choose the wrong order."], "caution": "Some of these results are doubtful; see the notes after them.", "structure": {"cell": {"a": 6.122}, "sites": [["V", "4a", 0, 0, 0], ["Co", "4c", 0.25, 0.25, 0.25], ["Ru", "4d", 0.75, 0.75, 0.75], ["Sn", "4b", 0.5, 0.5, 0.5]], "relaxed_in": "r²SCAN", "before_relaxation": {"source": "a calculated one from the Alexandria database", "space_group": "F-43m", "cell": {"a": 6.155}, "sites": [["V", "4a", 0, 0, 0], ["Co", "4c", 0.25, 0.25, 0.25], ["Ru", "4d", 0.75, 0.75, 0.75], ["Sn", "4b", 0.5, 0.5, 0.5]]}}, "values": {"formation_energy_eV_per_atom": -0.173, "energy_above_hull_meV_per_atom": 31, "cohesive_energy_eV_per_atom": 4.91, "band_gap_eV": 0.0, "states_at_fermi_level_per_eV_per_atom": 0.14, "unenhanced_sommerfeld_coefficient_mJ_per_K2_per_mol_of_atoms": 0.33, "density_g_per_cm3": 9.54, "volume_Å3_per_atom": 14.34, "magnetic_order": "ferromagnetic", "kind_of_order_is_decided_in_this_method": true, "net_moment_μB_per_formula_unit": 2.01, "formation_energy_with_spin_orbit_eV_per_atom": -0.171, "band_gap_with_spin_orbit_eV": 0.0, "states_at_fermi_level_with_spin_orbit_per_eV_per_atom": 0.12, "dimensions_of_bonding": 3, "is_polar": false, "nearest_neighbours_Å": {"Co–Sn": 2.65, "V–Co": 2.65, "V–Ru": 2.65}, "neighbours": {"V": "4 Co at 2.65 Å, 4 Ru at 2.65 Å and 6 Sn at 3.06 Å", "Co": "4 V at 2.65 Å, 4 Sn at 2.65 Å and 6 Ru at 3.06 Å", "Ru": "4 V at 2.65 Å, 4 Sn at 2.65 Å and 6 Co at 3.06 Å", "Sn": "4 Co at 2.65 Å, 4 Ru at 2.65 Å and 6 V at 3.06 Å"}, "lowest_mixture_of_other_formulas": [{"formula": "Ru3Sn7", "space_group": "Im-3m", "share_of_atoms": 0.357, "formation_energy_eV_per_atom": -0.166, "structure_is_from": "the Materials Project"}, {"formula": "V5Ru3", "space_group": "Cmmm", "share_of_atoms": 0.286, "formation_energy_eV_per_atom": -0.367, "structure_is_from": "Alexandria"}, {"formula": "Co", "share_of_atoms": 0.25}, {"formula": "V2Ru", "space_group": "I4/mmm", "share_of_atoms": 0.107, "formation_energy_eV_per_atom": -0.374, "structure_is_from": "OQMD"}], "energy_above_that_mixture_meV_per_atom": 31}, "notes_on_the_results": {"notes": ["The states at the Fermi level are averaged over about 0.1 eV. Its bands overlap so little that this average may be what gives it most of them, so they and the Sommerfeld coefficient are only rough.", "The formation energy is relative to bcc V, ferromagnetic fcc Co (lower in r²SCAN than its usual form), hcp Ru and grey Sn.", "It has no gap, as the valence and conduction bands overlap, by at least 0.17 eV.", "With spin–orbit coupling it has no gap, as the valence and conduction bands, of both spins together, overlap by at least 0.19 eV. Without it there is none, as they overlap by at least 0.17 eV. The two overlaps come from different k-points, so a change in them needn't all be the coupling's."]}, "run_times": {"relaxation_and_ground_state": ["The learned potential PET-OMat, first guess at the structure, which DFT may not use (4 atoms): 10 s on 4 vCPUs (Intel Xeon).", "r²SCAN single point, 9 runs: from 4 s (4 atoms, 9×9×9 k-mesh, light settings) to 33 s (16 atoms, 256 k-points, spin-polarised, light settings) on 4 vCPUs (AMD EPYC), summing to 2.2 min.", "r²SCAN single point, 2 runs (16 atoms, 256 k-points, spin-polarised, light settings): 14 to 31 s each on 16 vCPUs (AMD EPYC).", "r²SCAN relaxation (4 atoms, 9×9×9 k-mesh, spin-polarised, 4 steps): 10 s on 4 vCPUs (AMD EPYC).", "r²SCAN relaxation, 2 runs (spin-polarised): 10 s (8 atoms, 196 k-points, 5 steps) and 11 s (4 atoms, 15×15×15 k-mesh, 4 steps) on 16 vCPUs.", "r²SCAN single point (8 atoms, 512 k-points, spin-polarised, light settings): 39 s on 4 vCPUs (AMD EPYC).", "r²SCAN single point with band energies, 2 runs (4 atoms, 15×15×15 k-mesh, spin-polarised): 17 s (bands at 5 k-points) and 23 s (bands at 132 k-points) on 4 vCPUs (AMD EPYC).", "r²SCAN single point with band energies (4 atoms, 15×15×15 k-mesh, bands at 413 k-points, spin-polarised): 19 s on 16 vCPUs (Intel Xeon).", "r²SCAN single point with density of states (4 atoms, 13×13×13 k-mesh, spin-polarised): 17 s on 4 vCPUs (AMD EPYC).", "r²SCAN+SOC single point with density of states (4 atoms, 13×13×13 k-mesh): 26 s on 16 vCPUs (AMD EPYC).", "r²SCAN+SOC single point with band energies (4 atoms, 13×13×13 k-mesh, bands at 13 k-points): 68 s on 4 vCPUs (AMD EPYC).", "Together these used 51 vCPU-minutes."]}}